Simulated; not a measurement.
{"formula": "CsAgIn2Br8", "space_group": "P-3", "property": "refractive index and optical absorption", "method": {"name": "r²SCAN+rVV10 by independent particles, moved to HSE06's gap, without excitons, local fields, phonons or spin–orbit coupling", "program": "dft", "known_error": "In our tests on 54 crystals with direct gaps over 1.2 eV, it missed the refractive index measured below the gap by 3% on average, while Abbe numbers were about a quarter too high, and absorption near the edge was often only half the measured."}, "notes": ["The onsets share the error of HSE06's gap. In our tests on 80 compounds of Cu or Ag, HSE06 missed the measured gap by 0.35 eV on average, and was usually too narrow.", "The remaining notes are on the crystal's structure and ground state.", "r²SCAN+rVV10 puts Cu's and Ag's filled d levels too high, so such a compound's gap is typically 1 to 2 eV too narrow, and can close."], "structure": {"cell": {"a": 6.893, "c": 9.795}, "sites": [["Cs", "1a", 0, 0, 0], ["Ag", "1b", 0, 0, 0.5], ["In", "2d", "1/3", "2/3", 0.2556], ["Br", "2d", "1/3", "2/3", -0.002], ["Br", "6g", 0.0223, 0.3418, 0.6714]], "relaxed_in": "r²SCAN+rVV10", "starting_structure": "a calculated one from the Alexandria database"}, "values": {"refractive_index_at_long_wavelengths": 1.9, "electronic_permittivity": 3.61, "refractive_index_at_589_nm": 1.96, "refractive_index_at_589_nm_by_polarisation": {"across c": 1.97, "along c": 1.94}, "birefringence_at_long_wavelengths": 0.023, "birefringence_at_589_nm": 0.028, "abbe_number": 20, "onset_of_direct_absorption_at_1_per_μm_eV": 3.64, "onset_above_band_gap_eV": 0.45, "onset_of_direct_absorption_at_10_per_μm_eV": 4.06, "direct_absorption_at_589_nm_per_μm": 0, "efficiency_of_an_ideal_solar_cell_0.5_μm_thick_by_direct_absorption_percent": 1.0}, "ground_state": {"method": "r²SCAN+rVV10", "program": "dft", "energy_above_hull_meV_per_atom": 30, "magnetic_order": "none"}, "notes_on_the_results": {"notes": ["Every transition is moved up by 0.84 eV, which makes the least direct gap 3.21 eV, as in HSE06. The band gap in HSE06 is 3.19 eV, and without phonons nothing is absorbed between the two.", "The transition across r²SCAN+rVV10's least direct gap, at Γ, is forbidden or nearly so: its Kane energy 2|p|²/m is under 0.01 eV. The first transition at that point whose mean Kane energy is 1 eV or more lies 0.84 eV higher.", "Direct absorption that is under 1 per μm, but can still matter in a thick piece, begins at the least direct gap of 3.21 eV.", "The polarisations' onsets lie close together: their spread, from where one reaches 1 per μm to where all do, is 0.01 eV.", "Up to 10 eV, the mean ε₂, smoothed by 0.1 eV, has 5 peaks, of which the lowest in energy and the most prominent are 2.3 at 4.2 eV, 2.5 at 5.8 eV, 3.6 at 6.9 eV and 4.4 at 8.6 eV.", "Sunlight (AM1.5G) offers 1.1 mA/cm² above the band gap of 3.19 eV, of which a film 500 nm thick on a mirror, with no reflection at its front, absorbs 0.4. With only the radiative loss of a perfect absorber with that gap, a film's efficiency would be 1.0%."]}, "run_times": {"this_property": ["HSE06 single point (12 atoms, 24 k-points): 7 s on 16 vCPUs (AMD EPYC).", "r²SCAN+rVV10 single point with independent-particle optics (12 atoms, 48 k-points, 125 bands, k·p interpolation between the k-points): 66 s on 4 vCPUs (Intel Xeon).", "r²SCAN+rVV10 single point with independent-particle optics (12 atoms, 48 k-points, 1 k-point for the optics, 25 empty bands): 36 s on 4 vCPUs (Intel Xeon).", "Together these used 8.7 vCPU-minutes."]}}